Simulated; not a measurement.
{"formula": "Mn5Sb4", "space_group": "I4/m", "property": "Mössbauer parameters", "of": {"nucleus": "121Sb"}, "method": {"name": "r²SCAN", "program": "dft", "known_error": "In our tests its isomer shifts missed 16 measured ones by 0.5 mm/s on average, and its quadrupole couplings missed 83 measured ones of various elements, three of them Sb's, by 10% in the median."}, "notes": ["The parameters are for atoms at rest. Velocities are for the γ ray of 37.13 keV. The coupling is eQVzz, for the ground level's tabulated quadrupole moment Q of −543 mb (Stone, IAEA, INDC(NDS)-0833, 2021).", "The hyperfine field rests on the calculated magnetic order, leaves out its orbital and dipolar parts, and isn't given as a value. At Sb in Pd₂MnSb it was 15% too large (Phys. Rev. C 13, OSTI 7362589).", "The isomer shift is against InSb, from the density at the nucleus by a straight line that is fitted to the measured shifts of 16 sites. In our tests that line put InSb itself at +0.47 mm/s, and not at zero. How well it ranks similar crystals hasn't been tested.", "Spin–orbit coupling is left out, which can move the gradients at and beside Sb. In our tests it moved some heavy elements' by next to nothing, and Bi's in Bi₂Se₃ by over half.", "The gradients are those of the magnetic state, whose order, uneven filling of the orbitals or slight distortion can give a site a gradient or an asymmetry that the structure's symmetry forbids.", "The remaining notes are on the crystal's structure and ground state.", "r²SCAN can give a metal moments that are too large, or that the real one lacks, and can choose the wrong order.", "r²SCAN's large moments on Mn made several metals' volumes over 5% too large in our tests."], "values": {"sites": {"Sb": {"isomer_shift_mm_per_s": -0.24, "quadrupole_coupling_mm_per_s": 3.0, "Vzz_1e21_V_per_m2": -6.85, "asymmetry": 0.01, "Vzz_axis": "at right angles to c", "contact_hyperfine_field_T": null}}}, "structure": {"cell": {"a": 10.09, "c": 3.976}, "sites": [["Mn", "2a", 0, 0, 0], ["Mn", "8h", 0.3133, 0.4049, 0], ["Sb", "8h", 0.0798, 0.2654, 0]], "relaxed_in": "r²SCAN", "starting_structure": "a calculated one from the Alexandria database"}, "ground_state": {"method": "r²SCAN", "program": "dft", "energy_above_hull_meV_per_atom": 68, "magnetic_order": "ferrimagnetic"}, "notes_on_the_results": {"notes": ["At Sb the calculation gives a contact hyperfine field of +36.7 T, counted as positive along the crystal's net spin moment.", "By Löwdin's projections, Sb's valence shell holds 1.79 s and 3.92 p electrons, of which the p orbital along the axis of Vzz holds 1.36 electrons, and the two across it 1.28 each on average. These counts move charge from anions to cations, so they compare only between sites with like neighbours, and to about 0.03 electron. In our tests an imbalance of under 0.2 electron followed the gradient poorly. In a few test crystals an s electron was worth about −19 mm/s of shift, and a p electron +1."]}, "run_times": {"this_property": ["r²SCAN single point with electric field gradients, 2 runs (9 atoms, spin-polarised): 48 s (1,029 k-points) and 98 s (2,187 k-points) on 16 vCPUs (AMD EPYC).", "r²SCAN single point (9 atoms, 648 k-points, spin-polarised): 45 s on 16 vCPUs (AMD EPYC).", "Together these used 51 vCPU-minutes."]}}